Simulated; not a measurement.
{"series": "HBr* → Br* + H* on tetragonal MoSi₂(112)", "what_changes": "the layer that covers the face", "about": "These values are gathered from the members' own records, and the series may have further members that aren't given here. A pair of members is compared in the methods that have both. The methods disagree on it if two put it in opposite orders, each by more than any stated margin, and it's otherwise too close to tell if one is within that margin. Signs are counted likewise. A percentage is null where the mean size is within the margin. Agreement between methods doesn't show that they're right.", "quantities": [{"quantity": "the top above the free molecule, in eV", "methods_and_checks": ["Plane-wave PAW DFT. rev-vdW-DF2 made the structures and vibrations, from starts that learned potentials proposed, and r²SCAN+rVV10, optB88-vdW and RPBE are single points on those structures. optB88-vdW is close kin to rev-vdW-DF2, so their agreement shows little. RPBE has no dispersion, so it binds large fragments too weakly, to the slab and to each other. A star marks what is adsorbed. Energies are electronic, with no zero-point energy unless they say so. PET-MAD ran with D3 dispersion. A covered cell keeps its whole layer, and no barrier to getting through that is counted. Against 15 barriers of small molecules on Ru, Rh, Ir and NiAl, derived from measurements (three are those of functionals that match molecular beams, one of them RPBE), the mean absolute error was 0.41 eV (46% of the mean size) in rev-vdW-DF2, 0.50 (55%) in r²SCAN+rVV10, 0.35 (39%) in optB88-vdW and 0.16 (18%) in RPBE. On average rev-vdW-DF2 put the 7 from the gas 0.56 eV (77%) too low, the 5 splittings on the surface 0.29 eV (31%) too low and the 3 recombinations 0.28 eV (22%) too high. In rev-vdW-DF2, 29 differences between them of over 0.2 eV (0.87 on average) were 58% off, and 86% had the right sign. So rev-vdW-DF2 missed our pass mark (0.2 eV and 25%, with differences under 50% off and 85% right in sign). RPBE met it. Trends between faces are barely tested. No measured case had a halogen, a precursor or a large ligand, or was on Mo or a silicide. That check is of clean faces. Among spectators only two values were checked, water's binding among O on Ru and CO's barrier to burning among O on Rh (with 0.44 of a layer, against the measured 0.5), and the mean absolute error was 0.18 eV (20% of the mean size) in rev-vdW-DF2, 0.33 (37%) in r²SCAN+rVV10, 0.18 (21%) in optB88-vdW and 0.27 (30%) in RPBE. These are too few for a pass."], "members": [{"member": "none", "rev-vdW-DF2": -0.26, "r²SCAN+rVV10": -0.24, "optB88-vdW": -0.3, "RPBE": 0.11}, {"member": "Br*, 8 in the cell, or 6.5 a nm²", "note": "Its own record lists doubts. ", "rev-vdW-DF2": 0.13, "r²SCAN+rVV10": 0.05, "optB88-vdW": 0.18, "RPBE": 1.05}], "agreement": {"margin": 0.05, "all methods but RPBE": {"on_each_member's_sign": {"agree": 1, "disagree": 0, "too_close_to_tell": 1}, "on_each_pair's_order": {"agree": 1, "disagree": 0}}, "all methods": {"on_each_member's_sign": {"agree": 0, "disagree": 1, "too_close_to_tell": 1}, "on_each_pair's_order": {"agree": 1, "disagree": 0}}, "r²SCAN+rVV10 against rev-vdW-DF2": {"on_each_member's_sign": {"agree": 1, "disagree": 0, "too_close_to_tell": 1}, "on_each_pair's_order": {"agree": 1, "disagree": 0}, "mean_difference": -0.03, "mean_absolute_difference_as_percent_of_the_mean_size": 25.6, "mean_absolute_difference_in_changes_between_members_as_percent_of_their_mean_size": 25.6}, "optB88-vdW against rev-vdW-DF2": {"on_each_member's_sign": {"agree": 2, "disagree": 0}, "on_each_pair's_order": {"agree": 1, "disagree": 0}, "mean_difference": 0.005, "mean_absolute_difference_as_percent_of_the_mean_size": 23.1, "mean_absolute_difference_in_changes_between_members_as_percent_of_their_mean_size": 23.1}, "RPBE against rev-vdW-DF2": {"on_each_member's_sign": {"agree": 1, "disagree": 1}, "on_each_pair's_order": {"agree": 1, "disagree": 0}, "mean_difference": 0.645, "mean_absolute_difference_as_percent_of_the_mean_size": 330.8, "mean_absolute_difference_in_changes_between_members_as_percent_of_their_mean_size": 141.0}}}]}